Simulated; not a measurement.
{"formula": "SrLaCoFeO6", "space_group": "Cm", "property": "Bader charges", "method": {"name": "r²SCAN+U (U = 2.3 eV on Co and 2.5 eV on Fe), with Bader's analysis of the density", "program": "our DFT code", "known_error": "In our tests on over 100 crystals, our DFT code's and VASP's mean charges of an element differed by 0.01 e in the median, and by about 0.3 e at most, in perchlorates, where our DFT code's match a calculation with all the electrons."}, "notes": ["A Bader charge is not an oxidation state: in a salt it's usually smaller, and in an alloy it also counts how the atoms share the space.", "Our own script averages the atoms' charges, and gives any maximum of the density on a bond between two like atoms of a non-metal or metalloid to those atoms.", "The remaining notes are on the crystal's structure and ground state.", "In our tests on oxides, the gap in r²SCAN with a U missed measured ones by 0.5 eV on average, and was about as often too wide as too narrow.", "r²SCAN+U can choose the wrong magnetic order, or give one to a crystal that really has none."], "values": {"mean_charges_e": {"Sr": 1.62, "La": 2.18, "Co": 1.66, "Fe": 1.93, "O": -1.23}, "mean_basin_volumes_Å3": {"Sr": 14.8, "La": 17.2, "Co": 6.8, "Fe": 6.9, "O": 11.4}}, "structure": {"cell": {"a": 9.417, "b": 5.428, "c": 5.477, "beta": 125.46}, "sites": [["Sr", "2a", 0, 0, 0], ["La", "2a", 0.4993, 0, 0.4966], ["Co", "2a", 0.75, 0, 0.2497], ["Fe", "2a", 0.2496, 0, 0.7493], ["O", "2a", 0.5025, 0, 0.9518], ["O", "2a", 0.9969, 0, 0.5355], ["O", "4b", 0.2261, 0.2569, 0.4754], ["O", "4b", 0.2732, 0.2499, 0.0308]], "relaxed_in": "r²SCAN+U (U = 2.3 eV on Co and 2.5 eV on Fe)", "starting_structure": "a calculated one from the Materials Project"}, "ground_state": {"method": "r²SCAN+U", "program": "our DFT code", "energy_above_hull_meV_per_atom": 2, "magnetic_order": "ferromagnetic"}, "notes_on_the_results": {"notes": ["The remaining notes are on the crystal's structure and ground state.", "The crystal's relaxation began in space group R3m with 20 atoms in the primitive cell, and didn't keep that symmetry."]}, "run_times": {"this_property": ["Our DFT code, r²SCAN+U single point with Bader charges (80 atoms, 64 k-points, spin-polarised): 9.3 min on 32 vCPUs (AMD EPYC)."]}}